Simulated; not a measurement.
{"formula": "Cr2PdC", "space_group": "R3m", "property": "Bader charges", "method": {"name": "r²SCAN, with Bader's analysis of the density", "program": "our DFT code", "known_error": "In our tests on over 100 crystals, our DFT code's and VASP's mean charges of an element differed by 0.01 e in the median, and by about 0.3 e at most, in perchlorates, where our DFT code's match a calculation with all the electrons."}, "notes": ["A Bader charge is not an oxidation state: in a salt it's usually smaller, and in an alloy it also counts how the atoms share the space.", "Our own script averages the atoms' charges, and gives any maximum of the density on a bond between two like atoms of a non-metal or metalloid to those atoms.", "Electrons between the atoms, as in an electride, count as an atom's unless the density has a maximum there.", "The remaining notes are on the crystal's structure and ground state.", "r²SCAN puts the magnetic metals Cr, Fe and Co too low in energy beside many of their compounds, so one that has been made can seem unstable, most of all where that element is among its competing phases.", "r²SCAN can give a metal moments that are too large, or that the real one lacks, and can choose the wrong order."], "values": {"mean_charges_e": {"Cr": 1.13, "Pd": -0.67, "C": -1.59}, "mean_basin_volumes_Å3": {"Cr": 9.5, "Pd": 18.8, "C": 10.1}}, "structure": {"cell": {"a": 2.952, "c": 19.051}, "sites": [["Cr", "3a", 0, 0, 0], ["Cr", "3a", 0, 0, 0.2227], ["Pd", "3a", 0, 0, 0.4436], ["C", "3a", 0, 0, 0.6114]], "relaxed_in": "r²SCAN", "starting_structure": "a calculated one from the Alexandria database"}, "ground_state": {"method": "r²SCAN", "program": "our DFT code", "energy_above_hull_meV_per_atom": 86, "magnetic_order": "ferrimagnetic"}, "run_times": {"this_property": ["Our DFT code, r²SCAN single point with Bader charges (4 atoms, 5,324 k-points, spin-polarised): 39 s on 16 vCPUs (AMD EPYC)."]}}